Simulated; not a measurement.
{"formula": "BaGeRuO5", "space_group": "C2/c", "property": "band gap", "method": {"name": "HSE06, without phonons or spin–orbit coupling", "program": "dft", "known_error": "In our one test on a magnet of a 4d or 5d metal HSE06's gap was about 2 eV wider than the measured one, and in 44 magnetic insulators of 3d metals it missed by 0.7 eV on average."}, "notes": ["Whether the gap is direct is judged in the zone of the magnetic cell, which is twice as large as the crystal's primitive cell and folds its bands.", "An atomic sphere holds only a third to three quarters of a 4d or 5d ion's spin.", "The remaining notes are on the crystal's structure and ground state.", "r²SCAN can choose the wrong magnetic order, or give one to a crystal that really has none."], "caution": "Some of these results are doubtful; see the notes after them.", "values": {"band_gap_eV": 2.06, "gap_type": "direct", "least_direct_gap_eV": 2.06, "sizes_of_the_largest_moments_within_atomic_spheres_μB": {"Ru": 0.96}}, "structure": {"cell": {"a": 6.975, "b": 9.457, "c": 7.263, "beta": 113.86}, "sites": [["Ba", "4e", 0, 0.34, 0.25], ["Ge", "4e", 0, 0.6963, 0.25], ["Ru", "4a", 0, 0, 0], ["O", "4e", 0, 0.0458, 0.25], ["O", "8f", 0.0963, 0.2016, 0.6036], ["O", "8f", 0.1939, 0.4188, 0.916]], "relaxed_in": "r²SCAN", "starting_structure": "a calculated one from the Alexandria database"}, "ground_state": {"method": "r²SCAN", "program": "dft", "energy_above_hull_meV_per_atom": 56, "band_gap_eV": 0.58, "magnetic_order": "antiferromagnetic"}, "notes_on_the_results": {"notes": ["HSE06 can hold up moments and open a false gap in a compound of a 4d or 5d metal that is really a metal, as many ruthenates and molybdates are.", "The remaining notes are on the crystal's structure and ground state.", "The ground state leaves out spin–orbit coupling, which is strong on Ru, and can change or remove the moments, and with them the order and any gap."]}, "run_times": {"this_property": ["HSE06 single point with band energies (32 atoms, 20 k-points, bands at 8 k-points, spin-polarised): 75 s on 16 vCPUs (AMD EPYC)."]}}